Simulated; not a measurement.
{"formula": "GdRhIn", "space_group": "P-62m", "property": "magnetic ground state among collinear orders", "method": {"name": "r²SCAN", "program": "dft", "known_error": "On compounds whose moments are Gd's in our tests, it told rightly whether a magnet has a net moment or is an antiferromagnet in 74 of 88, and gave a net moment to 14 of the 68 antiferromagnets. Its competing phases and elements may have used one too. Put on one zero, their energies agreed within 0.13 meV per atom in nine of ten, but about one magnetic run in fifty ended in another state."}, "notes": ["The moments are spins alone, and a site's is that within a sphere whose radius is about 0.4 of its atom's shortest bond.", "A real form can lie above another if it is made at high pressure or temperature. DFT can also misrank two forms, as r²SCAN puts rutile above anatase, and hcp Co above bcc.", "r²SCAN can choose the wrong magnetic order in a metal."], "caution": "Some of these results are doubtful; see the notes after them.", "structure": {"cell": {"a": 7.501, "c": 3.964}, "sites": [["Gd", "3f", 0.4086, 0, 0], ["Rh", "1a", 0, 0, 0], ["Rh", "2d", "1/3", "2/3", 0.5], ["In", "3g", 0.7463, 0, 0.5]], "relaxed_in": "r²SCAN", "starting_structure": "a measured one from the Crystallography Open Database"}, "values": {"magnetic_order": "antiferromagnetic", "kind_of_order_is_decided_in_this_method": false, "net_moment_μB_per_formula_unit": 0.0, "site_moments_μB": {"Gd": [7.09, -7.09]}, "list_of_orders": [{"order": "the ground state's order (spins opposed in 7/9 of the Gd–Gd pairs at 3.94 Å and 2/3 at 5.32 Å)", "energy_meV_per_magnetic_atom": -1.7}, {"order": "spins opposed in 7/9 of the Gd–Gd pairs at 3.94 Å and none at 5.32 Å", "energy_meV_per_magnetic_atom": -0.1}, {"order": "parallel spins", "energy_meV_per_magnetic_atom": 0}, {"order": "spins opposed in 4/9 of the Gd–Gd pairs at 3.94 Å and 2/3 at 5.32 Å", "energy_meV_per_magnetic_atom": 0.4}]}, "ground_state": {"method": "r²SCAN", "program": "dft", "energy_above_hull_meV_per_atom": 9}, "notes_on_the_results": {"notes": ["By their coarse meshes of k-points, the list's energies can be several meV off.", "The crystal lies 9 meV per atom above another structure of this formula, one built by analogy with a form of LuRhIn, in space group Pnma.", "The magnetic order is undecided, since the lowest states are too close to rank with confidence. One of them has a net moment of 2.4 μB per formula unit, and the values are for another. Spins are opposed in 2/3 of the Gd–Gd pairs at 3.93 Å and in all at 3.96 Å.", "This is the lowest state found from eight collinear starts. The list's distances and energies, per Gd, are from rougher runs with fewer k-points, on the structure relaxed from parallel spins. With the two compared states relaxed and with the full k-points, this state lies 3.5 meV per Gd below parallel spins. The list leaves out further states, from +2.0 up."]}}